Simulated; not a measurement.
{"formula": "Mg3NiCl8", "space_group": "R-3m", "property": "magnetic ground state among collinear orders", "method": {"name": "r²SCAN+U+rVV10 (U = 2.4 eV on Ni)", "program": "dft", "known_error": "On oxides and halides with a U in our tests, it told rightly whether a magnet has a net moment or is an antiferromagnet in 158 of 184, missed measured ordered moments by 0.3 μB on average, and gave an order to 10 of 11 that really have none. Its competing phases and elements may have used any of our builds. Put on one zero, their energies agreed within 0.13 meV per atom in nine of ten, but about one magnetic run in fifty ended in another state."}, "notes": ["The moments are spins alone, and a site's is that within a sphere whose radius is about 0.4 of its atom's shortest bond.", "A label such as Cl2 counts that element's sites, in the structure's order.", "In our tests on five chlorides and bromides, the gap in r²SCAN with a U was up to 1.5 eV too narrow."], "caution": "Some of these results are doubtful; see the notes after them.", "structure": {"cell": {"a": 7.163, "c": 17.475}, "sites": [["Mg", "9d", 0.5, 0, 0.5], ["Ni", "3b", 0, 0, 0.5], ["Cl", "6c", 0, 0, 0.2452], ["Cl", "18h", 0.1625, 0.8375, 0.5777]], "relaxed_in": "r²SCAN+U+rVV10 (U = 2.4 eV on Ni)", "starting_structure": "a calculated one from the Alexandria database"}, "values": {"magnetic_order": "antiferromagnetic", "kind_of_order_is_decided_in_this_method": true, "net_moment_μB_per_formula_unit": 0.0, "site_moments_μB": {"Ni": [1.68, -1.68], "Cl2": [0.04, -0.04]}, "list_of_orders": [{"order": "the ground state's order (spins opposed in 2/3 of the Ni–Ni pairs at 7.14 Å)", "energy_meV_per_magnetic_atom": -2.5}, {"order": "spins opposed in 1/3 of the Ni–Ni pairs at 7.14 Å", "energy_meV_per_magnetic_atom": -2.2}, {"order": "spins opposed in all of the Ni–Ni pairs at 7.14 Å", "energy_meV_per_magnetic_atom": -1.1}, {"order": "parallel spins", "energy_meV_per_magnetic_atom": 0}]}, "ground_state": {"method": "r²SCAN+U+rVV10", "program": "dft", "energy_above_hull_meV_per_atom": 6}, "notes_on_the_results": {"notes": ["By their coarse meshes of k-points, the list's energies can be several meV off.", "The crystal's relaxation began in space group C2/m with 12 atoms in the primitive cell, and ended within 0.03 Å of the higher symmetry of space group R-3m.", "Spins are opposed in 2/3 of the Ni–Ni pairs at 7.14 Å and in 2/3 at 7.16 Å. The spins form alternating (1 −1 2) layers, 5.1 Å apart. With its spins parallel, the net moment is 2.00 μB per formula unit, which counts the spin outside the spheres too.", "This is the lowest state found from nine collinear starts. The list's distances and energies, per Ni, are from rougher runs with fewer k-points, on the structure relaxed from parallel spins. With the two compared states relaxed and with the full k-points, this state lies 2.5 meV per Ni below parallel spins. The list leaves out the state without moments, which lies at +2269."]}}